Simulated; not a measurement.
{"step": "COOH* → CO2* + H*", "face": "CoSi(100)", "about": "Part of a network of reactions for the thermal atomic layer deposition of CoSi on itself. The slab was cut from the crystal at rev-vdW-DF2's lattice (a = 4.419 Å), and is 7.5 Å thick, with its lowest 50% of atoms held and Co and Si outermost. In rev-vdW-DF2 it had the lowest surface energy, by only 1 to 3%, of 29 endings of 6 low-index faces that aren't polar, each in its smallest cell, at chemical potentials midway between those of the film's equilibria with its two neighbouring solids. In rev-vdW-DF2's tests of this slab with Cl, CO and an adatom, a finer k-mesh than the energies' moved an energy of adsorption by up to 0.008 eV (0.5%), a wider cell (where the site was the same) by 0.005 eV (0.3%), and more held layers by 0.01 eV (0.7%), where the percentages are of those energies' mean size. The clean slab has no moment in rev-vdW-DF2, but r²SCAN+rVV10 has a magnetic state that is 20 meV an atom lower, which isn't used.", "method": "Plane-wave PAW DFT in our DFT code. rev-vdW-DF2 made the structures and vibrations, from starts that learned potentials proposed, and r²SCAN+rVV10, optB88-vdW and RPBE are single points on those structures. optB88-vdW is close kin to rev-vdW-DF2, so their agreement shows little, and RPBE has no dispersion, so it binds large fragments too weakly. A star marks what is adsorbed. Each fragment is alone in its cell on a clean face, where a film that grows is crowded and rough. Energies are electronic, with no zero-point energy unless they say so. The slab is Co48Si48, with its lowest 48 atoms held, in a cell of 1.17 nm² by 22.5 Å, with a dipole correction. Its k-mesh is 2×2 shifted for structures and 3×3 for energies, which are extrapolated from a Gaussian smearing of 0.2 eV. Each energy had a search for lower electronic states. rev-vdW-DF2's also tested for a magnet, and the other methods have spin only where it found one. Wavenumbers are with the slab held still, so by the reduced mass the stretch of a bond to one of its atoms is too low, by up to about half where that atom is much the lighter. Reactants and products are each at their lowest found, and apart, from runs that aren't among those timed here. Atoms count as bonded within 1.22 times the sum of their covalent radii plus 0.1 Å, and hollows of different stacking aren't told apart.", "search": "The learned potential PET-MAD began 18 scans and 40 guesses with the bonds half made, and refined the lowest, which it also tried at 24 other places. Another learned potential climbed from 32 copies of the lowest tops. DFT tried 4 of the lowest paths, and a lower one may exist. Moves between sites and conformers are taken to be faster than the step. One calculator jumped between all these structures, which is the likely cause of any warning on its trajectory's energy.", "known_errors": ["Against 15 barriers of small molecules on Ru, Rh, Ir and NiAl, derived from measurements (three are those of functionals that match molecular beams, one of them RPBE), the mean absolute error was 0.41 eV (46% of the mean size) in rev-vdW-DF2, 0.50 (55%) in r²SCAN+rVV10, 0.35 (39%) in optB88-vdW and 0.16 (18%) in RPBE. On average rev-vdW-DF2 put the 7 from the gas 0.56 eV (77%) too low, the 5 splittings on the surface 0.29 eV (31%) too low and the 3 recombinations 0.28 eV (22%) too high. In rev-vdW-DF2, 29 differences between them of over 0.2 eV (0.87 on average) were 58% off, and 86% had the right sign. So rev-vdW-DF2 missed our pass mark (0.2 eV and 25%, with differences under 50% off and 85% right in sign). RPBE met it. Trends between faces are barely tested. No measured case had a halogen, a precursor or a large ligand, or was on Mo or a silicide.", "A random 162 steps were searched again on PET-MAD alone, about three times as hard and from another seed. In rev-vdW-DF2 its top was over 0.1 eV lower (about 14% of a typical barrier) in 24, and that much higher in 11. Only 10 of the lower ones were converged saddles that lead to the products, and those were at most 0.5 eV lower.", "As a test of the program alone, VASP made r²SCAN+rVV10 single points on the same structures for 1099 steps of smaller fragments without spin. Its barriers differed from our DFT code's by a mean 0.004 eV (0.6% of their mean size), and by at most 0.03."], "outcome": "The top is a saddle that was converged on DFT's forces, with a negative curvature along its mode. DFT relaxations from its two sides gave the structures before and after it. Those could stop at 0.05 eV/Å, so either may be a shelf and no true minimum.", "top_above_the_reactants_eV": {"rev-vdW-DF2": 1.19, "r²SCAN+rVV10": 1.28, "optB88-vdW": 1.23, "RPBE": 1.21, "range": "0.09 eV, 7% of their mean size (0.09 eV without RPBE)"}, "reaction_energy_eV": {"rev-vdW-DF2": 0.22, "r²SCAN+rVV10": 0.28, "optB88-vdW": 0.18, "RPBE": 0.2, "range": "0.10 eV, 45% of their mean size (0.10 eV without RPBE)", "signs": "agree"}, "rates": {"about": "By transition-state theory, at kT/h over the highest in free energy of the top and the two sides, with no tunnelling, diffusion or count of equivalent paths. Where two fragments meet, a constant is per site, and is to be multiplied by both coverages. The adsorbate's atoms vibrate harmonically on a rigid slab, with imaginary modes and those under 50 cm⁻¹ raised to that, which understates the entropy of what is loosely bound.", "°C": [200, 300, 400], "forward": {"rev-vdW-DF2_zero_point_change_to_the_top_eV": -0.21, "rev-vdW-DF2_prefactor_over_the_top_at_300_°C_per_s": "7.1e+12", "log10_rate_constant_per_s": {"rev-vdW-DF2": [2.3, 4.2, 5.6], "r²SCAN+rVV10": [1.4, 3.4, 4.9], "optB88-vdW": [1.9, 3.9, 5.3], "RPBE": [2.1, 4.1, 5.4], "range": [0.9, 0.8, 0.7], "range_without_RPBE": [0.9, 0.8, 0.7]}}, "backward": {"rev-vdW-DF2_zero_point_change_to_the_top_eV": -0.05, "rev-vdW-DF2_prefactor_over_the_top_at_300_°C_per_s": "4.2e+12", "log10_rate_constant_per_s": {"rev-vdW-DF2": [2.8, 4.5, 5.7], "r²SCAN+rVV10": [2.5, 4.3, 5.5], "optB88-vdW": [2.0, 3.9, 5.2], "RPBE": [2.3, 4.1, 5.4], "range": [0.8, 0.6, 0.5], "range_without_RPBE": [0.8, 0.6, 0.5]}}}, "in_rev-vdW-DF2": {"apart": {"COOH*": "O to 1 Si; C to 1 Co and 1 Si", "H*": "H to 1 Co and 1 Si", "CO2*": "O to 1 Si; C to 1 Co and 1 Si"}, "along_the_path": {"before": {"eV_against_the_top_on_the_structures_mesh": -1.19, "parting_O3–H4_Å": 0.98, "bonded": "O to 1 Si; C to 1 Co and 1 Si"}, "top": {"eV_against_the_top_on_the_structures_mesh": 0.0, "parting_O3–H4_Å": 1.41, "bonded": "O to 1 Si; C to 1 Co and 1 Si; H to 1 Co"}, "after": {"eV_against_the_top_on_the_structures_mesh": -0.95, "parting_O3–H4_Å": 2.65, "bonded": "O to 1 Si; C to 1 Co and 1 Si; H to 1 Co and 1 Si"}}, "at_the_top": {"bonds_to_the_slab_Å": {"O1–Si(s)": [1.79], "C2–Co(s)": [1.86], "C2–Si(s)": [2.31], "H4–Co(s)": [1.81]}, "own_bonds_Å": {"O1–C2": 1.32, "C2–O3": 1.27}, "bader_charge_e": -0.93, "bader_charges_e": {"O1": -1.29, "C2": 1.23, "O3": -1.04, "H4": 0.18}, "work_function_eV": {"clean": 4.79, "with_it": 5.31}, "d_band_centre_of_the_bonded_atoms_when_clean_eV": -1.05, "largest_move_of_a_slab_atom_Å": 0.16, "wavenumbers_cm-1": "1466i 82 171 216 338 431 501 686 741 1098 1169 1498", "structure_Å": "O1 0.00 0.00 1.86; C2 1.16 -0.61 1.70; O3 1.76 -1.21 2.64; H4 2.49 -1.73 1.56; Si(s) -0.24 0.32 0.12; Co(s) 2.01 -0.83 0.06"}}, "run_times": ["a search for a fragment's poses with the learned potential PET-MAD (100 atoms): 650 s on 16 vCPUs (AMD EPYC).", "a search for a step's saddles with the learned potential PET-MAD (100 atoms): 1,278 s on 16 vCPUs (AMD EPYC).", "rev-vdW-DF2 search for a saddle and its ends in our DFT code, with the learned potential PET-MAD choosing the steps, 2 runs (100 atoms): 613 to 836 s each on 16 vCPUs (AMD EPYC).", "rev-vdW-DF2 relaxation of a slab in our DFT code (96 atoms): 26 s on 16 vCPUs (AMD EPYC).", "rev-vdW-DF2 single point on a slab in our DFT code, with a search for lower electronic states, 3 runs (96 to 100 atoms): 20 to 566 s each on 16 vCPUs (AMD EPYC).", "r²SCAN+rVV10 single point on a slab in our DFT code, with a search for lower electronic states, 2 runs (96 to 100 atoms): 140 to 230 s each on 16 vCPUs (AMD EPYC).", "optB88-vdW single point on a slab in our DFT code, with a search for lower electronic states, 2 runs (96 to 100 atoms): 38 to 80 s each on 16 vCPUs (AMD EPYC).", "RPBE single point on a slab in our DFT code, with a search for lower electronic states, 2 runs (96 to 100 atoms): 33 to 50 s each on 16 vCPUs (AMD EPYC).", "searches for saddles and their ends with a learned potential, and not DFT (100 atoms): 11 s on one shared H100.", "rev-vdW-DF2 force constants of an adsorbate by finite differences in our DFT code (100 atoms): 556 s on 16 vCPUs (AMD EPYC)."]}